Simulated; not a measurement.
{"material": "amorphous Hf₆₂Si₂₆Y₁₂ oxynitride with 40% N", "family": "amorphous high-κ oxides", "design": {"base": "Hf", "second": "Si", "second_percent": 26, "third": "Y", "third_percent": 12, "fourth": null, "fourth_percent": 0, "nitrogen": 40}, "nominal_atomic_percent": {"Hf": 23.69, "N": 24.71, "O": 37.07, "Si": 9.94, "Y": 4.59}, "method": "One cell of this glass, which learned potentials quenched from the melt and DFT then relaxed. One cell's values scatter about the glass's. Springs kept the hot anions from pairing. So fast a quench leaves more disorder than a real glass has, and the composition may really crystallise or unmix. VASP then calculated the cells in r²SCAN+rVV10 at one k-point, without spin. A cell counts as relaxed if no force is over 0.15 eV/Å. A learned potential proposes how the ions follow a strain or a field, and directions in which it slides are pinned. That can leave one cell's modulus a fifth too high. The moduli are Voigt's averages, an upper bound. Neighbours are counted within 1.32 times the cation's usual distance to its three nearest anions, and their means are over the cations. The mean bond length averages each kind of bond's median. The formation energy is from the elements' crystals and molecules, whose runs had their own cutoff and k-meshes, with no correction. The electrons' responses are plain r²SCAN's. The spectrum is of independent electrons on a finer mesh, with the empty bands raised by HSE06's shift. Tauc's line is fitted where α is 30,000 to 200,000 per cm, and no gap is given where it ends well below the cells' lowest transitions. The index is at 633 nm, from ε∞ in a finite field, with that spectrum's dispersion.", "check_against_measurements": {"summary": "Against measurements on dense films and bulk glasses of oxides and oxynitrides, this method's mean error, and its root-mean-square error in a change, were: density 1% low and 5% (45 cases); Young's modulus 18% low and 21% (29 cases); index 1% high and 3% (34 cases); dielectric constant κ 3% low and 37% (76 cases); Tauc gap 13% low and 23% (31 cases, and 1 with no value). Over amorphous materials of all sorts, they were 1% high and 2% for 50 bond lengths, and 1% high and 13% for 53 coordination numbers. No formation energy or thermal conductivity was compared.", "properties": {"density": {"bar": "met", "least_change_taken_as_resolved": "12%"}, "Young's modulus": {"bar": "missed, with an error in a change of 21% (23% among films), against a bar of 11% and 64% for predicting no change", "least_change_taken_as_resolved": "26%"}, "refractive index": {"bar": "missed, with an error in a change of 4.1% among films, against a bar of 3.5% and 19% for predicting no change", "least_change_taken_as_resolved": "7%"}, "dielectric constant κ": {"bar": "missed, with an error in a change of 37% (45% among films), against a bar of 15% and 90% for predicting no change", "least_change_taken_as_resolved": "57%"}, "Tauc gap": {"bar": "missed, with an error in a change of 23%, against a bar of 9% and 39% for predicting no change", "least_change_taken_as_resolved": "26%"}, "mean bond length": {"bar": "missed, with an error in a change of 2.7% among films, against a bar of 2% and 22% for predicting no change", "least_change_taken_as_resolved": "4%"}, "mean coordination number": {"bar": "missed, with an error in a change of 13% (15% among films), against a bar of 10% and 69% for predicting no change", "least_change_taken_as_resolved": "17%"}}}, "atoms_in_the_cell": {"Hf": 24, "N": 25, "O": 36, "Si": 9, "Y": 5}, "density_g_per_cm3": 7.836, "youngs_modulus_gpa": 120.65, "mean_coordination": 5.553, "mean_bond_length_angstrom": 2.095, "formation_energy_ev_per_atom": -2.705, "bulk_modulus_gpa": 138.89, "shear_modulus_gpa": 44.513, "failures": [], "structure_from_the_learned_potential": {"cubic_cell_side_angstrom": 10.784, "positions_angstrom": {"Hf": [[1.189, 1.529, 5.495], [8.847, 2.327, 5.553], [1.621, 9.272, 0.615], [5.134, 6.633, 4.099], [6.04, 9.731, 2.02], [5.421, 8.182, 6.906], [1.817, 5.721, 5.212], [7.431, 10.65, 7.846], [9.714, 2.433, 8.464], [3.433, 0.741, 2.692], [9.22, 9.475, 1.564], [3.733, 4.036, 3.505], [2.846, 9.423, 5.179], [9.733, 3.319, 2.315], [5.667, 1.179, 5.211], [2.577, 7.84, 8.568], [4.581, 3.915, 6.765], [0.478, 10.449, 7.784], [5.378, 3.735, 1.0], [8.065, 1.714, 0.283], [3.924, 0.283, 7.8], [10.727, 8.607, 4.39], [4.586, 6.756, 0.24], [7.839, 6.516, 1.932]], "N": [[6.623, 7.749, 3.076], [3.842, 2.71, 1.957], [8.969, 3.739, 10.119], [9.817, 1.343, 1.544], [3.833, 5.407, 5.34], [9.246, 7.792, 2.931], [5.679, 8.451, 0.427], [3.34, 9.08, 7.125], [7.035, 8.573, 8.407], [8.462, 4.956, 3.412], [4.673, 7.495, 8.878], [5.474, 10.483, 9.228], [0.83, 10.078, 5.587], [3.772, 6.677, 2.4], [0.45, 3.818, 0.972], [0.617, 3.785, 8.971], [0.095, 9.919, 2.748], [3.081, 9.463, 2.609], [9.249, 6.319, 7.938], [1.88, 7.677, 4.4], [7.502, 3.062, 1.804], [8.091, 1.346, 9.048], [1.583, 6.027, 7.526], [5.67, 4.738, 2.976], [10.31, 1.439, 6.678]], "O": [[3.613, 1.395, 9.611], [4.98, 1.866, 7.091], [5.941, 2.147, 10.586], [1.794, 4.76, 3.453], [5.611, 10.241, 6.548], [3.374, 0.57, 4.901], [0.445, 8.217, 7.956], [5.399, 0.402, 3.378], [3.201, 3.941, 8.179], [2.633, 7.484, 10.615], [4.622, 0.172, 0.986], [3.802, 4.829, 0.21], [0.24, 1.085, 9.298], [4.604, 8.37, 4.912], [6.415, 5.574, 0.277], [8.608, 8.384, 5.347], [8.782, 3.762, 6.884], [7.567, 0.819, 5.993], [7.017, 2.806, 4.531], [8.395, 7.766, 0.484], [6.388, 6.73, 5.823], [1.465, 3.714, 6.211], [10.228, 2.654, 4.152], [7.501, 10.574, 0.834], [9.324, 9.937, 7.949], [1.265, 7.637, 1.893], [1.473, 1.411, 3.371], [10.782, 6.077, 10.467], [2.119, 1.033, 7.275], [1.703, 0.562, 1.092], [10.519, 9.311, 0.007], [6.171, 4.578, 7.585], [7.803, 9.995, 3.258], [2.052, 9.699, 9.383], [10.621, 6.641, 5.683], [4.42, 2.856, 4.915]], "Si": [[0.447, 0.698, 2.258], [2.619, 7.858, 2.839], [10.502, 4.49, 10.307], [7.124, 3.867, 3.255], [1.676, 4.318, 7.776], [7.976, 8.493, 3.872], [5.773, 8.788, 9.559], [4.954, 0.856, 10.352], [10.782, 6.72, 7.365]], "Y": [[1.747, 2.258, 10.362], [8.416, 5.922, 5.801], [7.571, 5.14, 9.041], [1.762, 5.635, 1.161], [9.217, 8.164, 9.274]]}}, "structure_relaxed_by_dft": {"cubic_cell_side_angstrom": 10.778, "positions_angstrom": {"Hf": [[1.181, 1.533, 5.483], [8.843, 2.315, 5.542], [1.607, 9.26, 0.627], [5.13, 6.634, 4.1], [6.049, 9.734, 2.021], [5.415, 8.172, 6.901], [1.796, 5.72, 5.203], [7.428, 10.661, 7.835], [9.723, 2.444, 8.427], [3.441, 0.74, 2.685], [9.217, 9.474, 1.559], [3.726, 4.047, 3.505], [2.839, 9.426, 5.174], [9.746, 3.315, 2.317], [5.671, 1.181, 5.207], [2.559, 7.845, 8.571], [4.566, 3.906, 6.754], [0.47, 10.441, 7.791], [5.388, 3.727, 1.003], [8.063, 1.715, 0.268], [3.918, 0.289, 7.79], [10.718, 8.608, 4.379], [4.574, 6.752, 0.196], [7.815, 6.517, 1.922]], "N": [[6.612, 7.754, 3.076], [3.859, 2.711, 1.974], [8.957, 3.723, 10.133], [9.815, 1.337, 1.557], [3.815, 5.406, 5.351], [9.237, 7.793, 2.936], [5.665, 8.444, 0.443], [3.343, 9.078, 7.124], [7.029, 8.559, 8.406], [8.481, 4.948, 3.388], [4.666, 7.502, 8.887], [5.482, 10.476, 9.23], [0.82, 10.086, 5.57], [3.753, 6.631, 2.419], [0.461, 3.805, 0.963], [0.609, 3.8, 8.969], [0.137, 9.892, 2.71], [3.108, 9.446, 2.613], [9.241, 6.31, 7.926], [1.871, 7.677, 4.403], [7.492, 3.038, 1.804], [8.062, 1.391, 9.009], [1.581, 6.032, 7.523], [5.681, 4.746, 2.977], [10.294, 1.415, 6.668]], "O": [[3.617, 1.39, 9.604], [4.981, 1.867, 7.083], [5.941, 2.147, 10.585], [1.77, 4.75, 3.46], [5.605, 10.236, 6.553], [3.371, 0.578, 4.898], [0.443, 8.215, 7.947], [5.396, 0.38, 3.393], [3.202, 3.94, 8.189], [2.612, 7.467, 10.606], [4.636, 0.182, 0.996], [3.808, 4.824, 0.227], [0.231, 1.097, 9.287], [4.597, 8.364, 4.928], [6.427, 5.575, 0.284], [8.58, 8.392, 5.36], [8.796, 3.758, 6.869], [7.567, 0.811, 5.977], [7.019, 2.814, 4.531], [8.373, 7.788, 0.496], [6.386, 6.723, 5.808], [1.458, 3.707, 6.22], [10.236, 2.629, 4.154], [7.507, 10.565, 0.811], [9.315, 9.946, 7.984], [1.268, 7.62, 1.901], [1.479, 1.399, 3.37], [10.736, 6.08, 10.476], [2.108, 1.026, 7.27], [1.717, 0.566, 1.087], [10.514, 9.295, 10.772], [6.168, 4.592, 7.546], [7.814, 9.991, 3.243], [2.042, 9.693, 9.377], [10.609, 6.644, 5.677], [4.429, 2.863, 4.907]], "Si": [[0.457, 0.694, 2.253], [2.624, 7.843, 2.844], [10.484, 4.484, 10.312], [7.132, 3.868, 3.245], [1.677, 4.324, 7.781], [7.965, 8.485, 3.873], [5.779, 8.783, 9.569], [4.96, 0.854, 10.348], [10.772, 6.717, 7.361]], "Y": [[1.753, 2.261, 10.336], [8.408, 5.905, 5.794], [7.568, 5.113, 9.024], [1.767, 5.624, 1.167], [9.196, 8.155, 9.275]]}}, "run_times": ["melt and quench on the learned potential PET-MAD-S 1.6 (with VASP's single points, to correct its pressure), 6 runs (97 to 102 atoms): 3,270 to 5,503 s each on 4 vCPUs (AMD EPYC, Intel Xeon).", "r²SCAN+rVV10 relaxation in VASP, 6 runs (97 to 102 atoms): 254 to 967 s each on 16 vCPUs (AMD EPYC, Intel Xeon).", "r²SCAN response to a field in VASP, 4 runs (97 to 102 atoms): 929 to 1,599 s each on 16 vCPUs (AMD EPYC, Intel Xeon).", "r²SCAN+rVV10 force constants in VASP, 4 runs (97 to 102 atoms): 465 to 787 s each on 16 vCPUs (AMD EPYC, Intel Xeon).", "r²SCAN+rVV10 elastic constants in VASP, 6 runs (97 to 102 atoms): 1,054 to 1,456 s each on 16 vCPUs (AMD EPYC, Intel Xeon).", "HSE06 levels in VASP, 4 runs (97 to 102 atoms): 215 to 298 s each on 16 vCPUs (AMD EPYC, Intel Xeon).", "r²SCAN optical spectrum in VASP, 4 runs (97 to 102 atoms): 656 to 889 s each on 16 vCPUs (Intel Xeon)."]}